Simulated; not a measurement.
{"what": "The passage of one Na atom through monolayer 1H-WSe₂ with one W vacancy.", "series": ["Metals through monolayer 1H-WSe₂ with one W vacancy (the metal changes)", "Na through openings in monolayer 1H-WSe₂ (the opening changes)", "Na through sheets with one metal vacancy (the sheet changes)"], "method": "Plane-wave PAW DFT in our DFT code, with a smooth cutoff about 450 eV, Gaussian smearing of 0.01 eV, a dipole correction and a search for lower electronic states at each minimum and top. Structures, and every value that names no other method, are from r²SCAN+rVV10 on Γ alone, at its own lattice constant. The values of HSE06+rVV10, rev-vdW-DF2, RPBE are single points at those structures, and not their own minima or saddles. HSE06's rVV10 has our DFT code's own fitted damping. RPBE has no dispersion. Each value under energies includes the change that r²SCAN+rVV10 gave on a Γ-centred 3×3 k-mesh. The periodic cell is neutral, with one guest, and the sheet free-standing, with no substrate, metal film or field. Energies are static, with no zero-point or thermal terms, and with collinear spin and no spin–orbit coupling.", "search": "The learned potential PET-MAD-S 1.6 proposed the structures: it dropped the atom on up to ten spots of each face (or of one, where they're alike) and put it at 16 random places in the sheet, all within 2.5 Å of the defect's middle, and relaxed 2 ways through, of which 1 had its minima relaxed in DFT. The minima and tops given here were then relaxed in r²SCAN+rVV10, with every atom free and the cell fixed, the tops by a climbing elastic band. The atom was also dropped into the widest channel in r²SCAN+rVV10 itself. The path is the lowest over all those hops, which may be joined through copies by symmetry. Hops that looked far lower than the highest weren't climbed. No path was tried on which the atom stays behind in place of one of the sheet's, so a lower route may exist.", "lab_check": "The barriers are unchecked, as we found no measured one for a metal's passage through a known opening. Against related measurements, mostly on supported sheets or bulk crystals, r²SCAN+rVV10 missed two of our marks. Taking a top under the free atom's energy plus 0.3 eV as passable, it gave 4 of 5 reported outcomes (3 of them inferred with DFT's help), but not the only one that was blocked, Au at bilayer silica. For K on graphene it gave a binding 46% (0.46 eV) stronger, and a height just over 7% lower, than those on graphite, against marks of 25% and 7%. It met our marks on 6 bond lengths in graphene's holes (1.2% off on average; 4 are EXAFS fits of N-doped carbon powders) and on adatoms' sites and magnetism (5 of 6 right, but not Co's site).", "known_errors": "The search can miss a lower path or minimum. A second one, with other random starts and twice the effort, moved 5 of 58 random cases' barriers by over 0.1 eV: one down by 0.4 eV (53%), and four up by 8 to 14%. Another learned potential led DFT to a barrier over 0.1 eV lower in 2 of 27 (by 4 to 5%), and to such a deeper minimum in 1 of 28 (by 7% of its binding). Cells about twice as large moved 10 barriers by 0.05 eV on average (1.5% of their mean, but 45% of the smallest), and their binding energies by up to 7%, though the cases that depend most on the k-mesh weren't among them. In 4 cases VASP, on the same structures, differed by up to 0.02 eV in the barrier (at most 8%) and up to 0.13 eV in the binding energy (29% of that one).", "definitions": "A minimum counts if the guest has pulled none of the sheet's atoms from its place and lies within 3.3 Å of the defect's axis, or else only where no other was found. A landing is the lowest such one that an atom dropped from that side relaxed into, which can lie within the sheet, or at which the proposed paths stopped at over 2.2 Å from the middle on that side, if the way from there has the same top. A barrier is the path's top over that landing, so it leaves out the energy to get away again afterwards. The binding energy is the free atom's and the empty sheet's, less that of the deepest minimum that counts, which needn't lie on the path. A height is over the sheet's middle plane, as that lies about the atom. The solid metal is bcc Na.", "empty_sheet": {"cell": "W26Se54", "unstrained_lattice_constant_A": 3.299, "faces_are_alike": false, "widest_straight_channel_radius_to_the_nuclei_A": 1.87, "cell_moment_muB": {"r²SCAN+rVV10": 0.0, "HSE06+rVV10": 0.0, "rev-vdW-DF2": 0.0, "RPBE": 0.0}, "highest_filled_and_lowest_empty_level_from_the_upper_vacuum_eV": {"r²SCAN+rVV10": [-5.15, -4.73], "HSE06+rVV10": [-5.41, -4.64]}, "about": "This is the lowest form that was found from starts near the plain cut. One whose atoms have hopped to other sites could be lower.", "largest_move_as_the_opening_relaxed_A": 0.28}, "free_atom_moment_muB": {"r²SCAN+rVV10": 1.0, "HSE06+rVV10": 1.0, "rev-vdW-DF2": 1.0, "RPBE": 1.0}, "outcome": "A trap lies on the path, out of which the atom has to climb about 1.3 eV in r²SCAN+rVV10, more than the barrier from above. On the way from below the atom meets a trap, out of which it has to climb about 1.3 eV in r²SCAN+rVV10, more than the barrier from that side. In r²SCAN+rVV10 the opening holds the atom 2.0 eV more tightly than the perfect sheet does, so getting away costs more than passing.", "energies": {"barrier_from_above_eV": {"r²SCAN+rVV10": 1.04, "HSE06+rVV10": 0.86, "rev-vdW-DF2": 1.06, "RPBE": 1.12}, "barrier_from_below_eV": {"r²SCAN+rVV10": 1.04, "HSE06+rVV10": 0.86, "rev-vdW-DF2": 1.07, "RPBE": 1.12}, "binding_energy_eV": {"r²SCAN+rVV10": 2.81, "HSE06+rVV10": 2.94, "rev-vdW-DF2": 2.29, "RPBE": 1.94}, "top_over_the_free_atom_eV": {"r²SCAN+rVV10": -1.56, "HSE06+rVV10": -1.79, "rev-vdW-DF2": -1.14, "RPBE": -0.8}, "top_over_the_deepest_minimum_eV": {"r²SCAN+rVV10": 1.25, "HSE06+rVV10": 1.15, "rev-vdW-DF2": 1.16, "RPBE": 1.14}, "deepest_minimum_over_the_solid_metal_eV": {"r²SCAN+rVV10": -1.67}, "top_over_the_solid_metal_eV": {"r²SCAN+rVV10": -0.42}, "deepest_minimum_over_an_adatom_on_the_perfect_sheet_eV": {"r²SCAN+rVV10": -2.0, "HSE06+rVV10": -2.21, "rev-vdW-DF2": -1.77, "RPBE": -1.76}, "top_over_an_adatom_on_the_perfect_sheet_eV": {"r²SCAN+rVV10": -0.75, "HSE06+rVV10": -1.06, "rev-vdW-DF2": -0.61, "RPBE": -0.63}}, "agreement": {"barrier_from_above": "The 4 functionals span 0.26 eV (25% of r²SCAN+rVV10's value), and agree on the sign.", "binding_energy": "The 4 functionals span 1.00 eV (36% of r²SCAN+rVV10's value), and agree on the sign.", "top_over_the_free_atom": "The 4 functionals span 0.99 eV (63% of r²SCAN+rVV10's value), and agree on the sign."}, "landing_from_above": {"height_A": 3.57, "nearest_neighbours_A": {"Se": [2.8, 2.8, 2.82]}, "guest_hirshfeld_moment_muB": 0.0, "guest_bader_charge_e": 0.89, "largest_move_of_a_sheet_atom_A": 0.39, "cell_moment_muB": {"r²SCAN+rVV10": 1.0, "HSE06+rVV10": 1.0, "rev-vdW-DF2": 1.0, "RPBE": 1.0}, "highest_filled_and_lowest_empty_level_from_the_upper_vacuum_eV": {"r²SCAN+rVV10": [-4.42, -4.06], "HSE06+rVV10": [-4.67, -3.97]}}, "landing_from_below": {"height_A": -3.57, "nearest_neighbours_A": {"Se": [2.8, 2.8, 2.82]}, "guest_hirshfeld_moment_muB": 0.0, "guest_bader_charge_e": 0.89, "largest_move_of_a_sheet_atom_A": 0.54, "cell_moment_muB": {"r²SCAN+rVV10": 1.0, "HSE06+rVV10": 1.0, "rev-vdW-DF2": 1.0, "RPBE": 1.0}, "highest_filled_and_lowest_empty_level_from_the_upper_vacuum_eV": {"r²SCAN+rVV10": [-5.03, -4.67], "HSE06+rVV10": [-5.27, -4.56]}}, "deepest_minimum": {"height_A": 0.0, "nearest_neighbours_A": {"Se": [2.69, 2.69, 2.7, 2.7, 2.72, 2.72], "W": [3.39, 3.4, 3.4, 3.41, 3.41, 3.41]}, "guest_hirshfeld_moment_muB": 0.01, "guest_bader_charge_e": 0.81, "largest_move_of_a_sheet_atom_A": 0.41, "cell_moment_muB": {"r²SCAN+rVV10": 1.0, "HSE06+rVV10": 1.0, "rev-vdW-DF2": 1.0, "RPBE": 1.0}, "highest_filled_and_lowest_empty_level_from_the_upper_vacuum_eV": {"r²SCAN+rVV10": [-5.1, -4.85], "HSE06+rVV10": [-5.32, -4.76]}}, "top_of_the_path": {"height_A": 1.86, "nearest_neighbours_A": {"Se": [2.49, 2.49, 2.5]}, "guest_hirshfeld_moment_muB": 0.0, "guest_bader_charge_e": 0.82, "largest_move_of_a_sheet_atom_A": 0.84, "cell_moment_muB": {"r²SCAN+rVV10": 1.0, "HSE06+rVV10": 1.0, "rev-vdW-DF2": 1.0, "RPBE": 1.0}, "highest_filled_and_lowest_empty_level_from_the_upper_vacuum_eV": {"r²SCAN+rVV10": [-4.93, -4.56], "HSE06+rVV10": [-5.15, -4.46]}, "energy_of_bending_the_sheet_alone_eV": 1.36}, "path": {"about": "From above to below, in r²SCAN+rVV10, without the finer mesh. Energies count from the landing from above, and the images' include the smearing's entropy.", "steps": [{"minimum_eV": 0.0, "height_A": 3.57, "nearest_neighbours_A": {"Se": [2.8, 2.8, 2.82]}}, {"hop": "climbed", "top_eV": 1.04, "images_height_A": [3.57, 2.88, 1.86, 1.11, 0.63, 0.23, 0.0], "images_eV": [0.0, 0.43, 1.04, 0.66, 0.2, -0.15, -0.24], "images_cell_moment_muB": [1.0, 1.0, 1.0, 1.0, 1.0, 1.0, 1.0]}, {"minimum_eV": -0.24, "height_A": 0.0, "nearest_neighbours_A": {"Se": [2.69, 2.69, 2.7, 2.7, 2.72, 2.72], "W": [3.39, 3.4, 3.4, 3.41, 3.41, 3.41]}}, {"hop": "climbed", "top_eV": 1.04, "images_height_A": [0.0, -0.31, -0.98, -1.86, -2.61, -3.25, -3.57], "images_eV": [-0.24, -0.09, 0.54, 1.04, 0.67, 0.14, 0.0], "images_cell_moment_muB": [1.0, 1.0, 1.0, 1.0, 1.0, 1.0, 1.0]}, {"minimum_eV": 0.0, "height_A": -3.57, "nearest_neighbours_A": {"Se": [2.8, 2.8, 2.82]}}], "crosses_this_far_from_the_axis_A": 0.0}, "structures": {"about": "Cartesian positions in Å, from r²SCAN+rVV10, of the guest and of 24 of the sheet's atoms about its way.", "cell": [[14.846, 8.572, 0.0], [-14.846, 8.572, 0.0], [0.0, 0.0, 17.0]], "empty": ["W 3.34 -0.06 0.00", "Se -3.28 1.87 1.69", "Se -3.23 1.89 -1.60", "Se 1.62 -0.92 1.52", "Se 1.77 -1.02 -1.77", "W -1.61 2.90 0.11", "Se 0.00 2.09 1.87", "Se 0.00 1.78 -1.42", "Se -1.64 4.77 -1.61", "W 1.61 2.90 0.11", "Se 3.28 1.87 1.69", "Se 3.23 1.90 -1.60", "Se 1.64 4.77 -1.61", "W -1.73 -2.85 -0.11", "Se 0.00 -3.72 1.54", "Se 0.00 -3.79 -1.74", "W 1.73 -2.85 -0.12", "Se 3.31 -3.81 1.62", "Se -3.31 -3.81 1.62", "Se -4.99 -0.98 1.66", "Se -4.99 -0.96 -1.69", "W -3.34 -0.06 0.00", "Se -1.63 -0.92 1.52", "Se -1.76 -1.02 -1.76"], "landing_from_above": ["Na 0.09 -0.05 3.60", "W 3.37 -0.07 -0.11", "Se -3.32 1.92 1.76", "Se -3.25 1.88 -1.56", "Se 1.60 -0.92 1.39", "Se 1.84 -1.06 -1.85", "W -1.66 2.91 0.13", "Se 0.00 2.11 1.83", "Se 0.01 1.81 -1.42", "Se -1.64 4.75 -1.61", "W 1.60 2.94 0.03", "Se 3.26 1.84 1.60", "Se 3.24 1.91 -1.68", "Se 1.64 4.80 -1.65", "W -1.74 -2.86 0.03", "Se 0.04 -3.74 1.59", "Se -0.03 -3.76 -1.68", "W 1.75 -2.88 -0.12", "Se 3.33 -3.82 1.60", "Se -3.35 -3.86 1.69", "Se -5.04 -0.99 1.72", "Se -4.94 -0.95 -1.62", "W -3.35 -0.02 0.12", "Se -1.83 -1.05 1.83", "Se -1.57 -0.92 -1.43"], "landing_from_below": ["Na -0.10 -0.06 -3.60", "W 3.35 -0.01 -0.12", "Se -3.24 1.91 1.68", "Se -3.26 1.84 -1.60", "Se 1.57 -0.92 1.43", "Se 1.83 -1.05 -1.83", "W -1.60 2.93 -0.04", "Se -0.01 1.81 1.42", "Se 0.00 2.11 -1.84", "Se -1.67 4.83 -1.70", "W 1.66 2.90 -0.13", "Se 3.25 1.88 1.56", "Se 3.32 1.92 -1.76", "Se 1.67 4.86 -1.72", "W -1.75 -2.88 0.12", "Se 0.03 -3.76 1.68", "Se -0.04 -3.74 -1.59", "W 1.74 -2.86 -0.03", "Se 3.34 -3.82 1.66", "Se -3.37 -3.88 1.75", "Se -5.04 -0.98 1.75", "Se -4.97 -0.98 -1.60", "W -3.37 -0.07 0.12", "Se -1.84 -1.06 1.86", "Se -1.60 -0.92 -1.38"], "deepest_minimum": ["Na 0.01 -0.01 0.00", "W 3.42 -0.10 0.00", "Se -3.28 1.89 1.65", "Se -3.28 1.89 -1.65", "Se 1.85 -1.07 1.70", "Se 1.85 -1.07 -1.70", "W -1.66 2.96 0.00", "Se 0.00 2.09 1.69", "Se 0.00 2.09 -1.69", "Se -1.66 4.84 -1.67", "W 1.60 2.99 0.00", "Se 3.25 1.87 1.62", "Se 3.25 1.87 -1.62", "Se 1.66 4.86 -1.68", "W -1.79 -2.88 0.00", "Se 0.01 -3.74 1.62", "Se 0.00 -3.74 -1.62", "W 1.80 -2.91 0.00", "Se 3.39 -3.88 1.68", "Se -3.38 -3.87 1.68", "Se -5.03 -0.98 1.67", "Se -5.03 -0.98 -1.67", "W -3.39 -0.04 0.00", "Se -1.81 -1.05 1.69", "Se -1.81 -1.04 -1.69"], "top_of_the_path": ["Na -0.07 0.04 2.09", "W 3.43 -0.09 0.01", "Se -3.34 1.93 1.79", "Se -3.20 1.85 -1.50", "Se 2.08 -1.20 1.80", "Se 1.75 -1.01 -1.56", "W -1.67 2.99 0.19", "Se 0.02 2.53 2.04", "Se 0.01 1.81 -1.22", "Se -1.64 4.75 -1.63", "W 1.63 3.02 0.11", "Se 3.29 1.87 1.66", "Se 3.20 1.88 -1.60", "Se 1.63 4.79 -1.67", "W -1.80 -2.92 0.11", "Se 0.03 -3.78 1.66", "Se -0.03 -3.71 -1.60", "W 1.79 -2.93 0.01", "Se 3.43 -3.93 1.63", "Se -3.45 -3.96 1.69", "Se -5.16 -1.02 1.71", "Se -4.93 -0.96 -1.63", "W -3.42 -0.05 0.19", "Se -2.18 -1.28 2.04", "Se -1.56 -0.92 -1.22"]}, "run_times": ["relaxation with r²SCAN+rVV10 in our DFT code (3 atoms): 8 s on 8 vCPUs (AMD EPYC).", "starting structures, relaxed by the learned potential PET-MAD-S 1.6 (80 atoms): 45 s on 4 vCPUs (AMD EPYC).", "r²SCAN+rVV10 relaxations in our DFT code, with searches for lower electronic states, 31 runs (80 to 81 atoms): 159 to 1,409 s each on 16 vCPUs (AMD EPYC).", "a search for resting places and paths, by the learned potential PET-MAD-S 1.6 (81 atoms): 279 s on 8 vCPUs (AMD EPYC).", "r²SCAN+rVV10 climbing elastic band in our DFT code, with a search for lower electronic states at its top, 2 runs (81 atoms): 1,061 to 1,119 s each on 16 vCPUs (AMD EPYC, Intel Xeon).", "single points in our DFT code, with searches for lower electronic states, by r²SCAN+rVV10, rev-vdW-DF2, RPBE, 6 runs (1 to 81 atoms): 30 to 1,324 s each on 16 vCPUs (AMD EPYC).", "HSE06+rVV10 single point in our DFT code, started from r²SCAN+rVV10's, with searches for lower electronic states, 6 runs (1 to 81 atoms): 17 to 70 s each on one H200.", "single points in our DFT code, with searches for lower electronic states, by r²SCAN+rVV10 (80 atoms): 194 s on 16 vCPUs (AMD EPYC).", "r²SCAN+rVV10 relaxation of the solid metal in our DFT code (1 atoms): 9 s on 8 vCPUs (AMD EPYC)."]}